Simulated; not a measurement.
{"formula": "HfS2", "space_group": "P-3m1", "property": "point defect", "of": {"defect": "interstitial Hf"}, "method": {"name": "HSE06 supercell at one k-point, with the atoms relaxed from where r²SCAN+rVV10 left them after a search in PBEsol, and corrected for its size, with r²SCAN+rVV10's changes of energy in a larger supercell of 108 atoms", "program": "VASP 6.6.1, with our DFT code for the band gap and the permittivities, and pydefect 0.10.1 for the correction", "known_error": "This sort of defect wasn't checked systematically, but donors' levels deeper than 0.1 eV were 0.3 eV from measured ones on average, and anion vacancies' 0.5 eV; those tests had no larger supercell and no relaxation in the hybrid."}, "notes": ["Charges from +4 to +2 were calculated, in a supercell of 54 atoms whose images lie 10.9 Å apart. There, at one mean-value k-point, away from Γ, VASP relaxed eight defect structures with PBEsol, and then, with r²SCAN+rVV10, the best at each charge that the defect held. A relaxation stops, often at its first step in the second functional, once it is predicted to gain under 4 meV more in the first or 8 meV in the second, and that gain is counted. One that runs out of steps may have up to 50 meV left. The size correction (after Kumagai and Oba) uses a static permittivity of 5 to 36 by axis.", "A shallow level's depth isn't the hybrid's own, since the model takes its mass and permittivity from the study in r²SCAN.", "The remaining notes are on the crystal's structure and ground state.", "The gap in r²SCAN+rVV10 is typically 20 to 30% too narrow, by our tests."], "caution": "Some of these results are doubtful; see the notes after them.", "values": {"host_band_gap_eV": 1.88, "stable_charges": [4, 3, 2, 1, 0], "further_charges_may_be_stable": true, "transition_levels": [{"charges": "+4/+3", "above_valence_band_eV": null, "below_conduction_band_eV": null}, {"charges": "+3/+2", "above_valence_band_eV": null, "below_conduction_band_eV": null}, {"charges": "+2/+1", "above_valence_band_eV": 1.78, "below_conduction_band_eV": 0.1, "kind": "shallow donor"}, {"charges": "+1/0", "above_valence_band_eV": 1.86, "below_conduction_band_eV": 0.02, "kind": "shallow donor"}]}, "structure": {"cell": {"a": 3.63, "c": 5.88}, "sites": [["Hf", "1a", 0, 0, 0], ["S", "2d", "1/3", "2/3", 0.2445]], "relaxed_in": "r²SCAN+rVV10", "starting_structure": "a calculated one from the Materials Project"}, "ground_state": {"method": "r²SCAN+rVV10", "program": "our DFT code", "energy_above_hull_meV_per_atom": 0, "magnetic_order": "none"}, "notes_on_the_results": {"notes": ["VASP then relaxed the perfect cell and three of the defect's structures in HSE06, on the same lattice but without dispersion forces. The perfect cell's atoms moved by up to 0.01 Å, which gained 0.01 eV, and the defect's structures were given the same moves beforehand. The valence-band top is the perfect cell's highest level, moved by r²SCAN's step from its k-point to the true top. The gap of 1.88 eV is HSE06's by our DFT code on r²SCAN's structure, plus the 0.02 eV by which relaxing widened it at the cell's k-point. These values leave out spin–orbit coupling, which hardly changes the ground state's gap.", "A carrier that is widely spread in r²SCAN isn't shown to be localised in the hybrid. In so small a cell its exchange with itself and the size correction then make its level too deep, so that isn't settled.", "With r²SCAN+rVV10, VASP also relaxed the states that are stable or nearly so in a larger supercell, of 108 atoms whose images lie 13.9 Å apart, and corrected them likewise. That changed their energies by +1.25 eV at +4, +0.75 eV at +3 and +0.40 eV at +2. HSE06 wasn't run in that cell, and its energies at those charges are given the same changes. A still larger cell might move a level by up to as much again, either way.", "As the Fermi level rises through the gap, the defect's charge goes from +4 to +3, then +2, then +1, then 0. (+4/+3) isn't settled, and came out 1.10 eV above the valence-band top and 0.78 eV below the conduction-band bottom. (+3/+2) isn't settled, and came out 1.26 eV above the valence-band top and 0.62 eV below the conduction-band bottom. (+2/+1) is shallow: no supercell had that charge, and a hydrogen-like model with a calculated band mass of 0.63 free-electron masses binds it by roughly 0.095 eV. (+1/0) is shallow: no supercell had that charge, and a hydrogen-like model with a calculated band mass of 0.63 free-electron masses binds it by roughly 0.024 eV. No negative state was found to be stable in the gap.", "Counting from the valence-band top, the study from r²SCAN+rVV10's energies, in HSE06's gap of 1.86 eV on r²SCAN's structure, has (+4/+3) at 1.23 eV; (+3/+2) at 1.38 eV; (+2/+1) shallow, about 0.095 eV from the conduction-band bottom by a hydrogen-like model; (+1/0) shallow, about 0.024 eV from the conduction-band bottom by a hydrogen-like model. Not all of that study's levels are settled.", "At a charge of +4, it has 6 S at 2.52 Å. At a charge of +3, with one unpaired electron and 39% of the atoms' spin on one Hf, it has 6 S at 2.54 Å. At a charge of +2, it has 6 S at 2.55 Å and 2 Hf at 3.09 Å.", "The defect's own relaxation in HSE06 gained 0.01 eV at +4, 0.01 eV at +3 and 0.01 eV at +2.", "The following capture's numbers are only for information, and aren't settled, since its level isn't. At a charge of +3 the defect can capture a hole from the valence-band top, which frees 1.10 eV. The atoms then move, by 2.6 amu^½ Å in mass-weighted distance, and give 0.44 eV to phonons, so the emission peaks at 0.66 eV. Of that relaxation, 0.27 eV is the correction for the cell's size, mostly for the ions' polarisation beyond it. The motion and its forces are only those within the cell. By the forces that set off that motion, the phonons' mean energy is 30 meV, and so the Huang–Rhys factor is 15. That makes the band 0.27 eV wide at half its height in the cold, and 0.37 eV at 300 K. The two states' parabolas cross 0.25 eV up, which is the classical barrier to capture without light. Any error in HSE06's gap passes into these energies.", "Where Hf has a partly filled d or f shell, its levels are less sure, since its starting structures and spins are r²SCAN's, and a hybrid too can misplace such a shell. No run was made at a charge of +1 and 0, so a deeper state there isn't ruled out. No run was made at a negative charge, since the search stops where PBEsol shows no level of the defect's own for more electrons, so such a state isn't ruled out.", "Each charge's spin was chosen in PBEsol, at a k-point that splits degenerate levels, so a higher one may be the true one. At a charge of +4 the larger supercell changed the energy by far more than is usual, so the two cells may have relaxed to different structures, and the energies and levels there are less sure. The capture's numbers may then be far off, since its energy includes that change, and its relaxation is the first cell's. Only the nearest neighbours are listed, so longer bonds may be left out.", "The remaining notes are on the crystal's structure and ground state.", "Only estimates put some other structures of this formula higher, so one may still be lower. They rest on stored DFT results in our DFT code's r²SCAN, shifted by a fit to the scale of our DFT code's r²SCAN+rVV10. Only the shift depends on structures that a learned potential relaxed."]}, "run_times": {"this_property": ["Our DFT code, r²SCAN single point, 2 runs (3 atoms): 3 s (196 k-points) and 5 s (700 k-points) on 4 vCPUs (AMD EPYC).", "Our DFT code, r²SCAN single point with band energies, 3 runs (3 atoms): from 4 s (320 k-points, bands at 4 k-points) to 6 s (196 k-points, bands at 119 k-points) on 4 vCPUs (AMD EPYC), summing to 15 s.", "Our DFT code, HSE06 single point with band energies (3 atoms, 288 k-points, bands at 4 k-points): 27 s on 16 vCPUs (AMD EPYC).", "Our DFT code, r²SCAN DFPT Γ-point phonons, permittivity and Born charges with their ground state (3 atoms, 288 k-points, 288-point k-mesh for the density and further k-points of its own for the field's response): 22 s on 4 vCPUs (AMD EPYC).", "pydefect, finite-size charge corrections, 19 runs: 2 to 4 s each on 4 vCPUs, summing to 53 s.", "Its runs, timed or not, include those on the perfect crystal, and the semilocal search for the defect's structures."]}}